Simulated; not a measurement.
{"formula": "KYCl4", "space_group": "P2/c", "property": "band gap", "method": {"name": "HSE06, without phonons or spin–orbit coupling, but for the values that name the coupling", "program": "dft"}, "notes": ["Coordinates of k are in the reciprocal axes of the conventional cell."], "caution": "The crystal's structure or ground state is in some doubt; see the notes after the results.", "structure": {"cell": {"a": 7.017, "b": 7.224, "c": 7.06, "beta": 98.89}, "sites": [["K", "2e", 0, 0.2224, 0.25], ["Y", "2f", 0.5, 0.6726, 0.25], ["Cl", "4g", 0.2602, 0.0847, 0.6063], ["Cl", "4g", 0.2761, 0.427, 0.009]], "relaxed_in": "r²SCAN+rVV10", "starting_structure": "a calculated one, made by putting other elements into a structure from the Materials Project or the Crystallography Open Database and relaxing it with the learned potential PET-OMat"}, "values": {"band_gap_eV": 6.18, "gap_type": "indirect", "valence_top_at": "Γ", "conduction_bottom_at": "zone-boundary point k = (0, 0.5, 0)", "least_direct_gap_eV": 6.28, "least_direct_gap_at": "zone-boundary point k = (0, 0.5, 0)", "band_gap_with_spin_orbit_eV": 6.18}, "ground_state": {"method": "r²SCAN+rVV10", "program": "dft", "energy_above_hull_meV_per_atom": 47, "band_gap_eV": 5.26, "magnetic_order": "none"}, "notes_on_the_results": {"notes": ["Spin–orbit coupling doesn't change the gap in r²SCAN on this structure, and so is taken not to change HSE06's.", "The remaining notes are on the crystal's structure and ground state.", "The crystal's relaxation moved far from the starting structure.", "Another structure of this formula, one built by analogy with a form of NaYCl₄, in space group P-1, lies 31 meV per atom below the crystal."], "on_the_method": {"known_error": "In our tests on 19 halides to which it gave over 6 eV, HSE06 was 2 eV narrower than the measured gap on average."}}, "run_times": {"this_property": ["HSE06 single point with band energies (12 atoms, 3×3×3 k-mesh, bands at 7 k-points): 23 s on 16 vCPUs (Intel Xeon).", "r²SCAN single point, 2 runs (12 atoms): 13 s (36 k-points) and 24 s (120 k-points) on 4 vCPUs (Intel Xeon).", "r²SCAN single point with band energies (12 atoms, 36 k-points, bands at 89 k-points): 14 s on 16 vCPUs (Intel Xeon).", "r²SCAN single point with band energies, 2 runs (12 atoms, 36 k-points): 13 s (bands at 11 k-points) and 22 s (bands at 30 k-points) on 4 vCPUs (Intel Xeon).", "r²SCAN+SOC single point with band energies (12 atoms, 36 k-points, with a search for the band edges over many further k-points): 14 s on 16 vCPUs (Intel Xeon).", "Together these used 18 vCPU-minutes.", "Of these, the runs added for a study of the band edges with spin–orbit coupling (methods run: r²SCAN, r²SCAN+SOC) used 12 vCPU-minutes.", "A calculation may also rest on runs that weren't added for it."]}}